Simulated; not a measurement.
{"formula": "Li4CoSnO6", "space_group": "C2", "property": "magnetic ordering temperature, exchange couplings and magnons", "method": {"name": "r²SCAN+U (U = 2.3 eV on Co) fit to collinear orders' energies, with a classical Monte Carlo", "program": "The DFT code and UppASD 6.0.2", "known_error": "On oxides and fluorides with a U it was mostly too low, and came within a quarter of the measured ordering temperature for 7 of 9 in our first test but only 1 of 11 in a second, where it gave 0.1 to 2 times the measured one, and it was far too high for a ferromagnetic iodide."}, "notes": ["These values belong to the calculated collinear order, which may well not be the real one, and another order would have others.", "The couplings are from the energies of collinear orders, with the relaxed crystal held. 10 runs were made, in cells of up to 24 atoms. The k-meshes have 48 to 50 points.", "They are fitted to E = −Σ J e·e over pairs of unit vectors, so a positive J favours parallel spins. There are 5 couplings, out to 6.6 Å, which take in those of longer bonds. They have as many terms as there are energies, so nothing tests the fit.", "The model leaves out anisotropy, which can hold a collinear order against a small gain.", "The Curie–Weiss temperature is much rougher than an ordering temperature, and can have the wrong sign where couplings compete.", "A coupling's neighbours are the number of such pairs that an atom of its first site has, on average.", "With the same couplings, quantum spins S would have mean-field and Curie–Weiss temperatures (S + 1)/S times as large as these classical ones.", "With a U the couplings and magnons may still be too strong. Classical spins order too low, which can hide that in the temperature.", "The values leave out spin–orbit coupling.", "The remaining notes are on the crystal's structure and ground state.", "In our tests on oxides, the gap in r²SCAN with a U missed measured ones by 0.5 eV on average, and was about as often too wide as too narrow.", "r²SCAN+U can choose the wrong magnetic order, or give one to a crystal that really has none."], "caution": "Some of these results are doubtful; see the notes after them.", "structure": {"cell": {"a": 5.081, "b": 8.876, "c": 5.049, "beta": 108.68}, "sites": [["Li", "2a", 0, 0, 0], ["Li", "2a", 0, 0.3223, 0], ["Li", "2a", 0, 0.6233, 0], ["Li", "2b", 0, 0.1513, 0.5], ["Co", "2b", 0, 0.4843, 0.5], ["Sn", "2b", 0, 0.8167, 0.5], ["O", "4c", 0.2205, 0.64, 0.7307], ["O", "4c", 0.2351, 0.4801, 0.2745], ["O", "4c", 0.2307, 0.3353, 0.7285]], "relaxed_in": "r²SCAN+U (U = 2.3 eV on Co)", "starting_structure": "a calculated one from the Open Quantum Materials Database"}, "values": {"neel_temperature_K": null, "mean_field_temperature_K": null, "curie_weiss_temperature_K": -3.6, "model_keeps_the_order": false, "magnon_bandwidth_meV": null, "mean_spins_with_what_they_induce_μB": {"Co": 1.0}, "chief_couplings": [{"pair": "Co–Co", "distance_Å": 5.05, "neighbours": 2, "spins": "parallel", "J_meV": 0.07}, {"pair": "Co–Co", "distance_Å": 5.08, "neighbours": 2, "spins": "opposed", "J_meV": -0.18}, {"pair": "Co–Co", "distance_Å": 5.11, "neighbours": 4, "spins": "half opposed", "J_meV": -0.18}, {"pair": "Co–Co", "distance_Å": 5.91, "neighbours": 2, "spins": "opposed", "J_meV": -0.01}, {"pair": "Co–Co", "distance_Å": 6.59, "neighbours": 4, "spins": "half opposed", "J_meV": 0.01}]}, "ground_state": {"method": "r²SCAN+U", "program": "dft", "energy_above_hull_meV_per_atom": 19, "magnetic_order": "antiferromagnetic"}, "notes_on_the_results": {"notes": ["All of one atom's couplings add up to: Co +0.52 meV. In such a sum each counts as positive where it favours this order. In the model, parallel spins lie 0.72 meV per spin above this order, with the structure held.", "Cooled in UppASD, the model ends in a spiral or canted state, 0.08 meV per spin below this order. That gain is 23.7% of the cooled state's energy. In that state the Co–Co pairs at 5.11 Å that are parallel in this order have a mean cosine of −0.50, and the Co–Co pairs at 5.11 Å that are opposed in this order have a mean cosine of −0.50.", "In a classical Monte Carlo (UppASD) the cooled state orders at 1.4 K, against 2.6 K in mean field. Since that state isn't the collinear order that was calculated, neither of its temperatures is given as a value."]}, "run_times": {"this_property": ["r²SCAN+U single point, 4 runs (24 atoms, 48 k-points, spin-polarised): 11 to 23 s each on 16 vCPUs, summing to 72 s.", "r²SCAN+U single point, 6 runs (24 atoms, spin-polarised): from 34 s (50 k-points) to 48 s (48 k-points) on 4 vCPUs (Intel Xeon), summing to 4.1 min.", "UppASD, classical Heisenberg Monte Carlo temperature scan with the model's ground state (2 spins and 14 couplings per cell, supercells of some thousands of spins): 39 s on 16 vCPUs (Intel Xeon).", "Together these used 46 vCPU-minutes."]}}